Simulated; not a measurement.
{"formula": "Zr2NiIr2CuAl2", "space_group": "P-4m2", "property": "Mössbauer parameters", "of": {"nucleus": "193Ir"}, "method": {"name": "r²SCAN", "program": "dft", "known_error": "These runs use the DFT code's usual PAW data, as the ground state did."}, "notes": ["The hyperfine field rests on the calculated magnetic order, leaves out its orbital and dipolar parts, which can be as large, and isn't given as a value. It has hardly been tested at this nucleus, and may be several times off.", "Spin–orbit coupling is left out, which can move the gradients at and beside Ir. In our tests it moved some heavy elements' by next to nothing, and Bi's in Bi₂Se₃ by over half.", "The gradients are those of the magnetic state, whose order, uneven filling of the orbitals or slight distortion can give a site a gradient or an asymmetry that the structure's symmetry forbids."], "caution": "The crystal's structure or ground state is in some doubt; see the notes after the results.", "values": {"sites": {"Ir1": {"isomer_shift_mm_per_s": 1.32, "quadrupole_splitting_mm_per_s": -0.32, "Vzz_1e21_V_per_m2": -2.0, "asymmetry": 0.49, "Vzz_axis": "along c", "contact_hyperfine_field_T": null}, "Ir2": {"isomer_shift_mm_per_s": 1.33, "quadrupole_splitting_mm_per_s": 0.21, "Vzz_1e21_V_per_m2": 1.37, "asymmetry": 0.19, "Vzz_axis": "along c", "contact_hyperfine_field_T": null}}, "mean_isomer_shift_mm_per_s": 1.32}, "structure": {"cell": {"a": 4.426, "c": 6.272}, "sites": [["Zr", "2g", 0, 0.5, 0.2487], ["Ni", "1a", 0, 0, 0], ["Ir", "1b", 0.5, 0.5, 0], ["Ir", "1d", 0, 0, 0.5], ["Cu", "1c", 0.5, 0.5, 0.5], ["Al", "2g", 0, 0.5, 0.7509]], "relaxed_in": "r²SCAN", "starting_structure": "a calculated one from the Open Quantum Materials Database"}, "ground_state": {"method": "r²SCAN", "program": "dft", "energy_above_hull_meV_per_atom": 48, "magnetic_order": "antiferromagnetic"}, "notes_on_the_results": {"notes": ["The parameters are for atoms at rest. Velocities are for the γ ray of 73 keV. The splitting has the sign of eQVzz, for the ground level's tabulated quadrupole moment Q of +751 mb (Stone, IAEA, INDC(NDS)-0833, 2021). A site's number counts its element's sites in the structure's order.", "At Ir1 the calculation gives a contact hyperfine field of zero.", "At Ir2 the calculation gives a contact hyperfine field of size 1.6 T.", "By Löwdin's projections in the DFT code, Ir1's d orbitals hold 8.07 electrons, and dxy + dx²−y² − (dxz + dyz)/2 − dz² is −0.03, with z along the axis of Vzz; Ir2's d orbitals hold 8.09 electrons, and dxy + dx²−y² − (dxz + dyz)/2 − dz² is +0.03, with z along the axis of Vzz. These counts move charge from anions to cations, so they compare only between sites with like neighbours, and to about 0.03 electron. A positive imbalance makes Vzz more positive, but uneven p orbitals, which aren't counted, often outweigh it.", "The isomer shift is against Ir metal, from the density at the nucleus by a straight line that is fitted to the measured shifts of 7 sites. So few sites make the known error itself unsure, and five of them are complex ions, which we calculated in salts of our own choice.", "The remaining notes are on the crystal's structure and ground state.", "Only some starts reach its moments, and DFT often gives such a metal moments that the real one lacks, so this one's may not be real."]}, "run_times": {"this_property": ["r²SCAN single point with electric field gradients (16 atoms, 768 k-points, spin-polarised): 4.6 min on 16 vCPUs (Intel Xeon).", "r²SCAN single point with electric field gradients on a coarser k-mesh as a check (16 atoms, 384 k-points, spin-polarised): 2.3 min on 16 vCPUs (Intel Xeon).", "r²SCAN single point (16 atoms, 384 k-points, spin-polarised): 69 s on 16 vCPUs (AMD EPYC).", "Together these used 2.1 vCPU-hours."]}}